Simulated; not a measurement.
{"formula": "CoNi7Si8", "space_group": "P-1", "property": "vacancy", "of": {"defect": "Si vacancy", "site": ["Si", "2i", 0.3176, 0.2359, 0.8755], "charge": 0}, "method": {"name": "r²SCAN supercell, relaxed in a fixed cell", "program": "dft", "known_error": "In 25 pure metals the vacancy's energy was 0.3 eV from the measured one on average and up to 1.1 eV off; no alloy or metallic compound was checked, and of magnetic compounds only two oxides, whose O vacancies were 0.3 and 0.9 eV too high."}, "notes": ["It is in a supercell of 64 atoms that repeats every 8.7 Å.", "In the compound the chemical potential of Si is at most its element's, and wherever it is lower, the vacancy costs less by as much.", "An element's sites are numbered in the order in which the structure lists them.", "The remaining notes are on the crystal's structure and ground state.", "r²SCAN puts the magnetic metals Cr, Fe and Co too low in energy beside many of their compounds, so one that has been made can seem unstable, most of all where that element is among its competing phases."], "values": {"formation_energy_with_its_atom_put_in_its_element_eV": 1.92, "the_same_with_no_atom_moved_eV": 2.19, "element_as": "Si (space group Fd-3m)", "change_of_net_moment_muB": 0.0}, "structure": {"cell": {"a": 7.584, "b": 7.594, "c": 8.358, "alpha": 114.41, "beta": 114.36, "gamma": 95.2}, "sites": [["Co", "2i", 0.0947, 0.2865, 0.374], ["Ni", "2i", 0.0367, 0.3459, 0.8735], ["Ni", "2i", 0.1533, 0.9639, 0.1242], ["Ni", "2i", 0.2126, 0.9029, 0.6225], ["Ni", "2i", 0.2856, 0.5969, 0.3752], ["Ni", "2i", 0.3476, 0.5366, 0.8774], ["Ni", "2i", 0.4047, 0.2145, 0.6269], ["Ni", "2i", 0.4658, 0.1552, 0.1263], ["Si", "2i", 0.0152, 0.4361, 0.6228], ["Si", "2i", 0.0686, 0.9912, 0.3747], ["Si", "2i", 0.1823, 0.265, 0.1284], ["Si", "2i", 0.2335, 0.8173, 0.873], ["Si", "2i", 0.262, 0.6828, 0.1252], ["Si", "2i", 0.3176, 0.2359, 0.8755], ["Si", "2i", 0.4259, 0.51, 0.6218], ["Si", "2i", 0.4865, 0.0684, 0.3751]], "relaxed_in": "r²SCAN", "starting_structure": "an ordered model of a disordered alloy, made by putting other elements into a structure from the Materials Project or the Crystallography Open Database and relaxing it with the learned potential PET-OMat"}, "ground_state": {"method": "r²SCAN", "program": "dft", "energy_above_hull_meV_per_atom": 2, "magnetic_order": "none"}, "notes_on_the_results": {"notes": ["Of the sites that DFT relaxed, the cheapest is Si6.", "Relaxing moves the nearest atoms: 6 Ni by 0.03 Å outwards on average; 2 Si by 0.12 Å inwards on average.", "A learned potential (PET-OMat) gave DFT its first guesses, and found no other low minimum by pushing the atoms around this vacancy. Also relaxed: Si8, at the same energy (its largest move is Si's 0.12 Å); Si5, 0.03 eV higher (its largest move is Si's 0.13 Å); Si7, 0.15 eV higher (its largest move is Si's 0.13 Å); Si3, 0.15 eV higher; Si2, 0.27 eV higher; Si4, 0.27 eV higher; Si1, 0.49 eV higher. Part of that comparison is only on the relaxation's coarser k-points."]}, "run_times": {"this_property": ["The learned potential PET-OMat, relaxations of a supercell with a vacancy (63 atoms, 8 defect positions): 4.0 min on 16 vCPUs (AMD EPYC).", "r²SCAN relaxation in a fixed cell, 2 runs (63 atoms, 24 k-points): 5 s (4 steps) and 5 s (5 steps) on one H100 GPU.", "r²SCAN relaxation in a fixed cell, 7 runs (24 k-points, 4 steps): from 48 s (63 atoms) to 1.8 min (64 atoms) on 16 vCPUs, summing to 7.3 min.", "r²SCAN single point, 18 runs (63 atoms): from 49 s (24 k-points) to 11 min (200 k-points) on 16 vCPUs, summing to 60 min.", "r²SCAN single point, 11 runs: from 32 s (32 atoms, 48 k-points) to 10 min (63 atoms, 24 k-points, spin-polarised) on 4 vCPUs, summing to 66 min.", "r²SCAN single point, 2 runs: 6 s (63 atoms, 24 k-points, spin-polarised) and 8 s (32 atoms, 400 k-points) on one H100 GPU.", "Together these used 23 vCPU-hours and 24 s of an H100.", "Its runs, timed or not, include those on the perfect crystal, but not any shared ones behind its element's energy."]}}